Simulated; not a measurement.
{"formula": "Ca5Ag4", "space_group": "C2/m", "property": "optical response and colour of a metal", "method": {"name": "r²SCAN", "program": "dft", "known_error": "In our tests on 21 metals, its reflectance near 633 nm missed the measured one by 4 percentage points in the median, but by 19 to 28 in copper, TiN and AuAl₂, and in an earlier test by 38 in VN."}, "notes": ["The spectrum is that of independent particles, without local fields or spin–orbit coupling. The free electrons' damping isn't calculated, but taken as 0.1 eV. The transitions between bands are smeared by 0.1 eV, and their lifetimes, which would smooth peaks and dips, are left out.", "A reflectance is a flat surface's at normal incidence, and the colour is that of its mirror reflection in daylight. They and ε are means over polarisations. The film is free-standing and has that mean ε, and the sunlight is AM1.5G. The sphere is far smaller than the wavelength, and a value for a range is a mean over photon energy.", "r²SCAN puts the filled d bands of Ag too high, so any transitions from them begin too low, in a true metal by some tenths of an eV.", "The lowest plasmon is taken as the first energy at which ε₁ rises through zero with an ε₂ under 2, or under 5 if that zero is sharp. The strongest peak of energy loss can lie far higher. Over 8 eV ε₁ often grazes zero, so the plasmon can be many eV wide, and another zero could have counted. Its energy hasn't been tested against measurement."], "values": {"unscreened_plasma_energy_of_free_electrons_eV": 3.87, "least_unscreened_plasma_energy_over_polarisations_eV": 3.48, "polarisation_of_plasmon_and_onset": "in the direction in which the crystal conducts best", "lowest_plasmon_eV": 9.07, "interband_onset_eV": null, "reflectance_percent": {"450 nm": 65, "550 nm": 70, "633 nm": 70, "650 nm": 70}, "permittivity_at_633_nm": {"ε1": -9.9, "ε2": 8.1}, "interband_ε2": {"0.5 eV": 72, "0.75 eV": 40, "1 eV": 26, "1.25 eV": 17, "1.5 eV": 12, "2 eV": 7.5, "3 eV": 2.7, "5 eV": 2.7}, "plasmonic_quality_−ε1/ε2_at_633_nm": 1.2, "colour_CIELAB": {"L*": 87, "a*": -1, "b*": 4, "C*": 4}, "sunlight_absorbed_by_an_opaque_piece_percent": 27, "daylight_through_a_10_nm_film_percent": 48, "width_of_hyperbolic_range_eV": 0.0, "absorption_of_a_small_sphere_in_water_um2_per_um3": {"400 to 700 nm": 51, "700 to 1350 nm": 5.2}, "mean_interband_ε2_from_800_to_2500_nm": 29}, "structure": {"cell": {"a": 11.35, "b": 4.143, "c": 11.481, "beta": 106.83}, "sites": [["Ca", "2a", 0, 0, 0], ["Ca", "4i", 0.111, 0, 0.3947], ["Ca", "4i", 0.2299, 0, 0.8132], ["Ag", "4i", 0.3947, 0, 0.3957], ["Ag", "4i", 0.481, 0, 0.1888]], "relaxed_in": "r²SCAN", "starting_structure": "a calculated one from the Alexandria database"}, "ground_state": {"method": "r²SCAN", "program": "dft", "energy_above_hull_meV_per_atom": 29, "magnetic_order": "none"}, "notes_on_the_results": {"notes": ["The free electrons' plasma energy is 3.87 eV (4.3 at 6° from c, 3.8 along b and 3.5 nearly perpendicular to the bc plane). The plasmon is given for light polarised in the direction in which the crystal conducts best. That polarisation's ε₁ first rises through zero at 4.19 eV, but with an ε₂ of 2.5 that is too damped to count as a plasmon. With such a loss a zero counts only if its width is under a fifth of its energy, and this one's width is more than that energy. The lowest zero that is sharp, or has little loss, is the plasmon at 9.07 eV.", "Up to 8 eV, the mean ε₂ of the transitions between bands has a local peak of 3.4 at 5.8 eV. For light polarised in the direction in which the crystal conducts best, the ε₂ of the transitions between bands is already over 1 at 0.3 eV, the lowest energy that is looked at, so no onset is given. A clear window, in which it stays under 1 just above the plasmon, is looked for only where the plasmon lies under 5 eV.", "At 633 nm, depending on the polarisation, the reflectance runs from 68 to 74%, a contrast of 6 points.", "Between 0.5 and 5 eV, a small sphere of it in water absorbs with its most prominent peak at 3.28 eV, where its cross-section for each volume is 131 μm² per μm³ and ε is −3.3 + 2.4i for the polarisation that absorbs most. The sphere's plasmon needs ε₁ near −3.5 and a small ε₂.", "From 4.00 eV to 4.48 eV, ε₁ is negative for one polarisation and positive for another, and that is the widest of several such stretches. But to count as hyperbolic it has to be larger in size than ε₂ in both, and no such range is 0.05 eV wide. Within that stretch it comes nearest at 4.28 eV, where ε is −0.57 + 1.6i at 22° from a and 0.60 + 1.8i along b.", "The remaining notes are on the crystal's structure and ground state.", "Another structure of this formula, one built by analogy with a form of Ca₅Au₄, in space group P2_1/c, lies 17 meV per atom below the crystal."]}, "run_times": {"this_property": ["r²SCAN single point with independent-particle optics (9 atoms, 240 k-points, 161 bands, k·p interpolation between the k-points): 1.8 min on 4 vCPUs (AMD EPYC)."]}}